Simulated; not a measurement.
{"formula": "Zn2Ti3O8", "space_group": "P4_332", "property": "Raman spectrum", "method": {"name": "harmonic modes at Γ, from force constants, Born charges and Raman tensors by perturbation theory in r²SCAN, with Placzek's formula for a powder's areas at 532 nm and 300 K, off resonance", "program": "The DFT code, with our own scripts for the modes, their symmetries and their areas", "known_error": "In our tests on 40 insulators, half of 110 measured Raman lines were met within 1.4%, and nine in ten within 7%; the line of largest area was the one that is measured strongest in 8 of 10 crystals (whose spectra we took from memory), and no efficiency was set against a measured one."}, "notes": ["Strongest means of largest area. Widths aren't calculated, and a narrow line may stand taller.", "Only a few kinds of bond are examined in naming a mode's motion, so it may also stretch others.", "The remaining notes are on the crystal's structure and ground state.", "In a wide-gap oxide of Ti, V, Nb, Ta, Mo or W, the gap in r²SCAN is typically 0 to 15% below the measured edge of absorption, by our tests."], "caution": "Some of these results are doubtful; see the notes after them.", "structure": {"cell": {"a": 8.375}, "sites": [["Zn", "8c", 0.2565, 0.2565, 0.2565], ["Ti", "12d", 0.125, 0.3628, 0.8872], ["O", "8c", 0.3916, 0.3916, 0.3916], ["O", "24e", 0.1071, 0.1397, 0.3911]], "relaxed_in": "r²SCAN", "starting_structure": "a calculated one from the Open Quantum Materials Database"}, "values": {"lines_allowed_by_symmetry": 38, "strongest_line_cm-1": 738, "strongest_line_percent_of_area": 24, "strongest_line_efficiency_1e-9_per_cm_per_sr": 370, "total_efficiency_1e-9_per_cm_per_sr": 1500, "lines": [{"frequency_cm-1": 107, "symmetry": "A1", "area_percent_of_strongest": 3, "kinetic_energy_and_motion": "Zn 58%, Ti 27%"}, {"frequency_cm-1": 114, "symmetry": "E", "area_percent_of_strongest": 5, "kinetic_energy_and_motion": "Ti 50%, Zn 31%, O 19%"}, {"frequency_cm-1": 116, "symmetry": "T2", "area_percent_of_strongest": 7, "kinetic_energy_and_motion": "Zn 54%, Ti 35%"}, {"frequency_cm-1": 132, "symmetry": "T2", "area_percent_of_strongest": 24, "kinetic_energy_and_motion": "Ti 59%, Zn 24%, O 17%"}, {"frequency_cm-1": 133, "symmetry": "E", "area_percent_of_strongest": "<1", "kinetic_energy_and_motion": "Zn 68%, Ti 18%"}, {"frequency_cm-1": 151, "symmetry": "E", "area_percent_of_strongest": 4, "kinetic_energy_and_motion": "Zn 52%, Ti 37%"}, {"frequency_cm-1": 163, "symmetry": "T2", "area_percent_of_strongest": 7, "kinetic_energy_and_motion": "Zn 76%, Ti 16%"}, {"frequency_cm-1": 177, "symmetry": "T2", "area_percent_of_strongest": 6, "kinetic_energy_and_motion": "Zn 71%, Ti 18%"}, {"frequency_cm-1": 206, "symmetry": "T2", "area_percent_of_strongest": "<1", "kinetic_energy_and_motion": "Ti 47%, O 38%"}, {"frequency_cm-1": 223, "symmetry": "E", "area_percent_of_strongest": "<1", "kinetic_energy_and_motion": "O 73%, Ti 25%"}, {"frequency_cm-1": 228, "symmetry": "A1", "area_percent_of_strongest": 27, "kinetic_energy_and_motion": "O 53%, Zn 25%, Ti 22%"}, {"frequency_cm-1": 246, "symmetry": "T2", "area_percent_of_strongest": 1, "kinetic_energy_and_motion": "O 67%, Zn 22%"}, {"frequency_cm-1": 258, "symmetry": "E", "area_percent_of_strongest": 6, "kinetic_energy_and_motion": "O 66%, Ti 33%"}, {"frequency_cm-1": 263, "symmetry": "T2", "area_percent_of_strongest": 9, "kinetic_energy_and_motion": "O 79%, Ti 19%"}, {"frequency_cm-1": 306, "symmetry": "E", "area_percent_of_strongest": 10, "kinetic_energy_and_motion": "Ti 45%, O 40%"}, {"frequency_cm-1": 307, "symmetry": "T2", "area_percent_of_strongest": 1, "kinetic_energy_and_motion": "O 62%, Ti 24%"}, {"frequency_cm-1": 316, "symmetry": "E", "area_percent_of_strongest": 9, "kinetic_energy_and_motion": "O 54%, Ti 28%, Zn 18%"}, {"frequency_cm-1": 364, "symmetry": "E", "area_percent_of_strongest": 13, "kinetic_energy_and_motion": "O 79%; stretches Ti–O"}, {"frequency_cm-1": 365, "symmetry": "T2", "area_percent_of_strongest": 2, "kinetic_energy_and_motion": "O 49%, Ti 41%"}, {"frequency_cm-1": 376, "symmetry": "A1", "area_percent_of_strongest": "<1", "kinetic_energy_and_motion": "O 67%, Ti 16%, Zn 16%"}, {"frequency_cm-1": 398, "symmetry": "T2", "area_percent_of_strongest": 4, "kinetic_energy_and_motion": "O 80%, Ti 20%; stretches Ti–O"}, {"frequency_cm-1": 402, "symmetry": "E", "area_percent_of_strongest": 78, "kinetic_energy_and_motion": "O 77%, Ti 22%; stretches Ti–O"}, {"frequency_cm-1": 408, "symmetry": "T2", "area_percent_of_strongest": "<1", "kinetic_energy_and_motion": "O 77%, Ti 21%; stretches Ti–O"}, {"frequency_cm-1": 436, "symmetry": "T2", "area_percent_of_strongest": 8, "kinetic_energy_and_motion": "O 91%; stretches Ti–O"}, {"frequency_cm-1": 461, "symmetry": "T2", "area_percent_of_strongest": "<1", "kinetic_energy_and_motion": "O 68%, Ti 31%"}, {"frequency_cm-1": 464, "symmetry": "A1", "area_percent_of_strongest": 16, "kinetic_energy_and_motion": "O 93%; stretches Ti–O"}, {"frequency_cm-1": 474, "symmetry": "E", "area_percent_of_strongest": "<1", "kinetic_energy_and_motion": "O 97%; stretches Ti–O"}, {"frequency_cm-1": 533, "symmetry": "T2", "area_percent_of_strongest": 57, "kinetic_energy_and_motion": "O 96%; stretches Ti–O and Zn–O"}, {"frequency_cm-1": 540, "symmetry": "A1", "area_percent_of_strongest": 12, "kinetic_energy_and_motion": "O 75%, Ti 25%; stretches Ti–O"}, {"frequency_cm-1": 569, "symmetry": "E", "area_percent_of_strongest": "<1", "kinetic_energy_and_motion": "O 92%; stretches Ti–O and Zn–O"}, {"frequency_cm-1": 581, "symmetry": "T2", "area_percent_of_strongest": "<1", "kinetic_energy_and_motion": "O 81%, Ti 18%; stretches Ti–O and Zn–O"}, {"frequency_cm-1": 627, "symmetry": "T2", "area_percent_of_strongest": "<1", "kinetic_energy_and_motion": "O 96%; stretches Ti–O and Zn–O"}, {"frequency_cm-1": 640, "symmetry": "E", "area_percent_of_strongest": "<1", "kinetic_energy_and_motion": "O 83%, Ti 17%; stretches Ti–O and Zn–O"}, {"frequency_cm-1": 645, "symmetry": "T2", "area_percent_of_strongest": 3, "kinetic_energy_and_motion": "O 88%; stretches Ti–O"}, {"frequency_cm-1": 698, "symmetry": "E", "area_percent_of_strongest": 2, "kinetic_energy_and_motion": "O 94%; stretches Ti–O"}, {"frequency_cm-1": 722, "symmetry": "T2", "area_percent_of_strongest": "<1", "kinetic_energy_and_motion": "O 93%; stretches Ti–O"}, {"frequency_cm-1": 736, "symmetry": "T2", "area_percent_of_strongest": "<1", "kinetic_energy_and_motion": "O 87%; stretches Ti–O"}, {"frequency_cm-1": 738, "symmetry": "A1", "area_percent_of_strongest": 100, "kinetic_energy_and_motion": "O 98%; stretches Zn–O and Ti–O"}], "optical_modes_by_where_symmetry_allows_them": {"Raman": "6A1 + 13E + 19T2", "infrared": "19T1", "neither Raman nor infrared": "7A2"}, "mean_electronic_permittivity": 4.94}, "ground_state": {"method": "r²SCAN", "program": "dft", "energy_above_hull_meV_per_atom": 0, "magnetic_order": "none"}, "notes_on_the_results": {"notes": ["The line at 402 cm⁻¹ is 78% as strong as the strongest, so the calculation's error could make them change places.", "In the vibration at 738 cm⁻¹, with the largest move of an atom taken as 0.1 Å, the first-order changes of length include +0.04 to +0.09 Å for Ti–O (1.86 to 2.06 Å long, and changing most at 1.86) and −0.10 Å for Zn–O (1.95 to 1.96 Å long).", "For the three strongest lines, the sites with at least 15% of the kinetic energy are: O2 (73%) and O1 (24%) in the A1 line at 738 cm⁻¹; O1 (60%), Ti (22%) and O2 (16%) in the E line at 402 cm⁻¹; O2 (63%) and O1 (33%) in the T2 line at 533 cm⁻¹. An element's sites are numbered in the structure's order.", "A separate calculation of its harmonic spectrum, by frozen waves, found no imaginary mode at its own wavevectors.", "The remaining notes are on the crystal's structure and ground state.", "Learned potentials relaxed some other structures of this formula and put them higher, and DFT didn't calculate them, so one may still be lower."]}, "run_times": {"this_property": ["r²SCAN DFPT Γ-point phonons, permittivity and Born charges with their ground state (52 atoms, 3×3×3 k-mesh, further k-points of its own for the field's response): 6.8 min on 4 vCPUs (AMD EPYC 9R45).", "r²SCAN DFPT Raman tensors and χ⁽²⁾ with their ground state (52 atoms, 2×2×2 k-mesh, 3×3×3 k-mesh for the density and further k-points of its own for the field's response): 3.2 min on 16 vCPUs (AMD EPYC).", "Together these used 79 vCPU-minutes."]}}